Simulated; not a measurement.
{"formula": "TeO3", "space_group": "Pnma", "property": "Seebeck coefficient against doping and temperature", "of": {"carriers": "holes"}, "method": {"name": "Boltzmann equation at a constant relaxation time, on r²SCAN's bands with spin–orbit coupling", "program": "The DFT code and BoltzTraP2 26.3.1", "known_error": "In our only tests with gaps over 1 eV in r²SCAN, on three oxides and TiCoSb, whose gaps reach 2.2 eV, it fell short of all 14 measured coefficients, typically by a third."}, "notes": ["BoltzTraP2 interpolated the bands from 160 k-points that symmetry leaves distinct, and misses further points near the edges by about 2 meV.", "Each mass is that of one parabolic band with as many holes and the same conductivity or Seebeck coefficient.", "The values without an axis are for grains of all orientations side by side.", "While one sign of carrier conducts, the coefficient depends on how the relaxation time changes with energy, and not on its length. The second set of values has scattering in proportion to the density of states, which in doped crystals missed measurements by more, nearly always falling short, and sometimes had the wrong sign.", "Doping only moves the Fermi level in the static crystal's bands, which is crude at 10²¹ per cm³. Phonon drag and polarons are left out, and whether the crystal can be so doped or so heated isn't calculated.", "The remaining notes are on the crystal's structure and ground state.", "The gap in r²SCAN is typically 20 to 30% too narrow, by our tests."], "caution": "Some of these results are doubtful; see the notes after them.", "values": {"net_doping_per_cm3": [1e+18, 1e+19, 1e+20, 1e+21], "seebeck_coefficient_microvolt_per_K": {"300 K": [716, 518, 323, 148], "600 K": [810, 611, 414, 222], "900 K": [854, 655, 457, 261]}, "seebeck_coefficient_with_scattering_by_density_of_states_microvolt_per_K": {"300 K": [638, 440, 247, 90], "600 K": [747, 549, 352, 166], "900 K": [802, 605, 407, 214]}, "seebeck_coefficient_by_axis_microvolt_per_K": {"a": {"300 K": [737, 539, 344, 171], "600 K": [829, 631, 433, 239], "900 K": [860, 662, 464, 265]}, "b": {"300 K": [694, 496, 300, 125], "600 K": [789, 591, 394, 204], "900 K": [847, 649, 451, 258]}, "c": {"300 K": [750, 552, 354, 166], "600 K": [819, 621, 423, 226], "900 K": [854, 656, 458, 260]}}, "conductivity_over_relaxation_time_1e18_per_ohm_m_s": {"300 K": [0.0095, 0.095, 0.93, 8.0], "600 K": [0.0068, 0.068, 0.67, 6.3], "900 K": [0.0053, 0.053, 0.53, 5.0]}, "conductivity_over_relaxation_time_by_axis_1e18_per_ohm_m_s": {"a": {"300 K": [0.0083, 0.083, 0.82, 7.7], "600 K": [0.0072, 0.072, 0.71, 6.9], "900 K": [0.006, 0.059, 0.59, 5.8]}, "b": {"300 K": [0.015, 0.15, 1.5, 11], "600 K": [0.009, 0.09, 0.89, 7.9], "900 K": [0.0066, 0.066, 0.66, 6.1]}, "c": {"300 K": [0.0049, 0.049, 0.5, 4.9], "600 K": [0.0042, 0.042, 0.42, 4.0], "900 K": [0.0034, 0.034, 0.33, 3.2]}}, "fermi_level_below_the_valence_band_top_eV": {"300 K": [-0.15, -0.09, -0.03, 0.04], "600 K": [-0.37, -0.25, -0.13, 0.0], "900 K": [-0.61, -0.43, -0.25, -0.07]}, "conductivity_mass_in_electron_masses": {"300 K": [3.0, 3.0, 3.0, 3.5], "600 K": [4.1, 4.1, 4.2, 4.5], "900 K": [5.3, 5.3, 5.3, 5.6]}, "seebeck_mass_in_electron_masses": {"300 K": [5.6, 5.6, 5.7, 6.0], "600 K": [5.8, 5.8, 5.8, 5.8], "900 K": [5.4, 5.4, 5.4, 5.3]}, "highest_power_factor_over_relaxation_time_1e10_W_per_m_K2_s": {"300 K": 18, "600 K": 31, "900 K": 34}, "doping_at_that_power_factor_per_cm3": {"300 K": 1e+21, "600 K": 1e+21, "900 K": 1e+21}, "seebeck_coefficient_at_that_power_factor_microvolt_per_K": {"300 K": 148, "600 K": 222, "900 K": 261}, "gap_of_these_bands_eV": 1.9}, "structure": {"cell": {"a": 5.201, "b": 7.252, "c": 5.006}, "sites": [["Te", "4a", 0, 0, 0], ["O", "4c", 0.0255, 0.25, 0.1231], ["O", "8d", 0.1907, 0.0608, 0.6848]], "relaxed_in": "r²SCAN", "starting_structure": "a calculated one from the Materials Project"}, "ground_state": {"method": "r²SCAN", "program": "dft", "energy_above_hull_meV_per_atom": 17, "magnetic_order": "none"}, "notes_on_the_results": {"notes": ["The bands have a gap of 1.90 eV, against a gap of 1.90 eV without spin–orbit coupling.", "Within 0.3 eV of their top, the valence bands have maxima at a point near k = (0, 0.33, 0.01) (2 valleys). Here k is in the reciprocal axes of the conventional cell. Valleys with a barrier of under 15 meV between them count as one.", "The highest power factor is sought among the dopings of 10¹⁷ to 10²¹ per cm³ that give the coefficient the carriers' own sign, and leave the Fermi level within 0.5 eV of the gap. At 300, 600 and 900 K it is still rising at one of those limits.", "The remaining notes are on the crystal's structure and ground state.", "The crystal lies 17 meV per atom above another structure of this formula, a measured one (COD 7035629) in space group R-3c."]}, "run_times": {"this_property": ["r²SCAN+SOC single point with band energies, 4 runs (16 atoms, 72 k-points): from 11 s (bands at 4 k-points) to 21 s (bands at 113 k-points) on 16 vCPUs (AMD EPYC), summing to 61 s.", "BoltzTraP2, band interpolation and Boltzmann transport (16 atoms, 15 bands, 160 irreducible k-points): 13 s on 4 vCPUs (Intel Xeon).", "BoltzTraP2, band interpolation and search for valleys (16 atoms, 15 bands, 160 irreducible k-points): 8 s on 4 vCPUs (Intel Xeon).", "Together these used 18 vCPU-minutes."]}}